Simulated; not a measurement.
{"formula": "La2FeRuSi2", "space_group": "P-4m2", "property": "Mössbauer parameters", "of": {"nucleus": "99Ru"}, "method": {"name": "r²SCAN", "program": "dft", "known_error": "In our tests its isomer shifts missed 11 measured ones by 0.06 mm/s on average, of a range of 1.9."}, "notes": ["The parameters are for atoms at rest. Velocities are for the γ ray of 89.4 keV. The coupling is eQVzz, for the excited level's tabulated quadrupole moment Q of +231 mb (Stone, IAEA, INDC(NDS)-0833, 2021).", "The hyperfine field rests on the calculated magnetic order, leaves out its orbital and dipolar parts, which can be as large, and isn't given as a value. In our tests on two oxides, with parallel spins, it was 0.9 and 2.9 times the measured one.", "The isomer shift is against Ru metal, from the density at the nucleus by a straight line that is fitted to the measured shifts of 11 sites. Four of those are complex ions, which we calculated in salts of our own choice. We haven't compared this nucleus's calculated couplings with measured ones.", "The gradients are those of the magnetic state, whose order, uneven filling of the orbitals or slight distortion can give a site a gradient or an asymmetry that the structure's symmetry forbids.", "The remaining notes are on the crystal's structure and ground state.", "r²SCAN puts the magnetic metals Cr, Fe and Co too low in energy beside many of their compounds, so one that has been made can seem unstable, most of all where that element is among its competing phases.", "r²SCAN can give a metal moments that are too large, or that the real one lacks, and can choose the wrong order."], "structure": {"cell": {"a": 4.19, "c": 7.124}, "sites": [["La", "2g", 0, 0.5, 0.3116], ["Fe", "1a", 0, 0, 0], ["Ru", "1b", 0.5, 0.5, 0], ["Si", "2g", 0, 0.5, 0.8377]], "relaxed_in": "r²SCAN", "starting_structure": "a calculated one from the Open Quantum Materials Database"}, "values": {"sites": {"Ru": {"isomer_shift_mm_per_s": -0.16, "quadrupole_coupling_mm_per_s": 0.32, "Vzz_1e21_V_per_m2": 4.08, "asymmetry": 0, "Vzz_axis": "along c", "contact_hyperfine_field_T": null}}}, "ground_state": {"method": "r²SCAN", "program": "dft", "energy_above_hull_meV_per_atom": 75, "magnetic_order": "antiferromagnetic"}, "notes_on_the_results": {"notes": ["At Ru the calculation gives a contact hyperfine field of zero.", "By Löwdin's projections, Ru's d orbitals hold 7.49 electrons, and dxy + dx²−y² − (dxz + dyz)/2 − dz² is −0.19, with z along the axis of Vzz. These counts move charge from anions to cations, so they compare only between sites with like neighbours, and to about 0.03 electron. A positive imbalance makes Vzz more positive, but uneven p orbitals, which aren't counted, often outweigh it."]}, "run_times": {"this_property": ["r²SCAN single point with electric field gradients, 2 runs (12 atoms, spin-polarised): 53 s (392 k-points) and 1.8 min (864 k-points) on 16 vCPUs (AMD EPYC).", "r²SCAN single point (12 atoms, 392 k-points, spin-polarised): 67 s on 16 vCPUs (AMD EPYC).", "Together these used 61 vCPU-minutes."]}}